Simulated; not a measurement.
{"formula": "Mg3HfRh4", "space_group": "P4/mmm", "property": "plasma frequency and Fermi velocity", "method": {"name": "r²SCAN", "program": "The DFT code and BoltzTraP2 26.3.1", "known_error": "In our tests on 28 metals, its plasma frequencies missed the measured ones by 13% in the median and were mostly too high, most of all in the magnets Fe and FeSn, at 1.7 and 2.6 times the measured."}, "notes": ["BoltzTraP2 interpolated the bands from 396 irreducible k-points. The sums over the Fermi surface are at 300 K, without spin–orbit coupling. The plasma frequency is Drude's, unscreened. All electrons are taken to have one mean free path λ, which isn't calculated. Correlations that make electrons heavier are left out."], "structure": {"cell": {"a": 4.418, "c": 6.264}, "sites": [["Mg", "1a", 0, 0, 0], ["Mg", "1b", 0, 0, 0.5], ["Mg", "1c", 0.5, 0.5, 0], ["Hf", "1d", 0.5, 0.5, 0.5], ["Rh", "4i", 0, 0.5, 0.2496]], "relaxed_in": "r²SCAN", "starting_structure": "a calculated one from the Open Quantum Materials Database"}, "values": {"plasma_frequency_eV": 5.22, "rms_fermi_velocity_1e5_m_per_s": 6.72, "resistivity_times_mean_free_path_1e-16_ohm_m2": 12.5, "lowest_plasma_frequency_eV": 5.11, "highest_plasma_frequency_eV": 5.28, "resistivity_times_mean_free_path_along_best_axis_1e-16_ohm_m2": 12.1, "resistivity_times_mean_free_path_along_worst_axis_1e-16_ohm_m2": 13.5}, "ground_state": {"method": "r²SCAN", "program": "dft", "energy_above_hull_meV_per_atom": 0, "magnetic_order": "none"}, "notes_on_the_results": {"notes": ["The plasma frequency is 5.28 eV in the ab plane and 5.11 along c, with a root mean square of 5.22. On their own k-mesh, these sums have 0.35 states per eV and atom at the Fermi level.", "The resistivity times λ is 12.1 × 10⁻¹⁶ Ω m² in the ab plane and 13.5 along c, with a harmonic mean of 12.5."]}, "run_times": {"this_property": ["r²SCAN single point with band energies, 2 runs (8 atoms, 392 k-points): 14 s (bands at 72 k-points) and 19 s (bands at 168 k-points) on 4 vCPUs (AMD EPYC).", "r²SCAN single point with band energies, 3 runs (8 atoms, 392 k-points): from 10 s (bands at 396 k-points) to 12 s (bands at 320 k-points) on 16 vCPUs (AMD EPYC), summing to 33 s.", "BoltzTraP2, band interpolation and Boltzmann transport, 3 runs (8 atoms, 5 bands): from 7 s (396 irreducible k-points) to 13 s (168 irreducible k-points) on 4 vCPUs (Intel Xeon), summing to 31 s.", "Together these used 13 vCPU-minutes."]}}